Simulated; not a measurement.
{"formula": "Na3Y3(BO3)4", "space_group": "P6_3mc", "property": "refractive index and optical absorption", "method": {"name": "r²SCAN by independent particles, moved to HSE06's gap, without excitons, local fields, phonons or spin–orbit coupling", "program": "dft", "known_error": "In our tests on 54 crystals with direct gaps over 1.2 eV, it missed the refractive index measured below the gap by 3% on average, while Abbe numbers were about a quarter too high, and absorption near the edge was often only half the measured."}, "notes": ["The remaining notes are on the crystal's structure and ground state.", "The gap in r²SCAN is typically 20 to 30% too narrow, by our tests."], "structure": {"cell": {"a": 10.187, "c": 6.68}, "sites": [["Na", "6c", 0.1774, 0.8226, 0], ["Y", "6c", 0.4768, 0.5232, 0.3114], ["B", "2b", "1/3", "2/3", 0.9837], ["B", "6c", 0.2018, 0.7982, 0.5319], ["O", "6c", 0.2295, 0.7705, 0.3381], ["O", "6c", 0.4117, 0.5883, 0.986], ["O", "12d", 0.0696, 0.3796, 0.6184]], "relaxed_in": "r²SCAN", "starting_structure": "a measured one from the Crystallography Open Database"}, "values": {"refractive_index_at_long_wavelengths": 1.61, "electronic_permittivity": 2.6, "refractive_index_at_589_nm": 1.63, "refractive_index_at_589_nm_by_polarisation": {"across c": 1.63, "along c": 1.62}, "birefringence_at_long_wavelengths": 0.015, "birefringence_at_589_nm": 0.016, "abbe_number": 56, "onset_of_direct_absorption_at_1_per_μm_eV": 5.89, "onset_above_band_gap_eV": 1.23, "onset_of_direct_absorption_at_10_per_μm_eV": 7.64, "direct_absorption_at_589_nm_per_μm": 0, "efficiency_of_an_ideal_solar_cell_0.5_μm_thick_by_direct_absorption_percent": 0.0}, "ground_state": {"method": "r²SCAN", "program": "dft", "energy_above_hull_meV_per_atom": 12, "magnetic_order": "none"}, "notes_on_the_results": {"notes": ["Every transition is moved up by 0.94 eV, which makes the least direct gap 4.66 eV, as in HSE06. That is also its band gap.", "The transition across r²SCAN's least direct gap, at Γ, is forbidden or nearly so: its Kane energy 2|p|²/m is under 0.01 eV. The first transition at that point whose mean Kane energy is 1 eV or more lies 2.66 eV higher.", "Direct absorption that is under 1 per μm, but can still matter in a thick piece, begins at the least direct gap of 4.66 eV.", "Some polarisation reaches 1 per μm at 5.87 eV, and at 5.97 eV all of them do, a spread of 0.10 eV. By axis, it is first reached at 5.87 eV across c and 5.97 eV along c.", "Up to 12 eV, the mean ε₂, smoothed by 0.1 eV, has peaks of 3.4 at 9.1 eV and 3.2 at 10.8 eV.", "The onsets share the error of HSE06's gap. In our tests on crystals other than halides to which it gave 4 to 6 eV, HSE06 missed 14 measured band gaps by 0.4 eV on average, nearly always too narrow, and 28 edges of absorption by as much, either way."]}, "run_times": {"this_property": ["HSE06 single point with band energies (44 atoms, 12 k-points, bands at 4 k-points): 66 s on 16 vCPUs (AMD EPYC).", "r²SCAN single point with independent-particle optics (44 atoms, 45 k-points, 303 bands, k·p interpolation between the k-points): 2.8 min on 4 vCPUs (AMD EPYC).", "r²SCAN single point with independent-particle optics (44 atoms, 45 k-points, 1 k-point for the optics, 105 empty bands): 92 s on 4 vCPUs (AMD EPYC).", "Together these used 35 vCPU-minutes."]}}